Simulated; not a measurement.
{"formula": "ScGaF6", "space_group": "Fm-3m", "property": "electric field gradients and quadrupole couplings", "method": {"name": "r²SCAN", "program": "dft", "known_error": "In our tests on 74 crystals, 83 quadrupole couplings of various elements lay typically 10% from the measured ones, and within 25% four times in five, though small ones can be far off."}, "notes": ["The gradients are for atoms at rest. Vzz is the tensor's principal value of largest size.", "The remaining notes are on the crystal's structure and ground state.", "The gap of a halide in r²SCAN is typically 25 to 35% too narrow, by our tests."], "caution": "The crystal's structure or ground state is in some doubt; see the notes after the results.", "structure": {"cell": {"a": 7.789}, "sites": [["Sc", "4a", 0, 0, 0], ["Ga", "4b", 0.5, 0.5, 0.5], ["F", "24e", 0.2582, 0, 0]], "relaxed_in": "r²SCAN", "starting_structure": "a calculated one from the Alexandria database"}, "values": {"sites": {"Sc": {"Vzz_1e21_V_per_m2": 0.0}, "Ga": {"Vzz_1e21_V_per_m2": 0.0}, "F": {"Vzz_1e21_V_per_m2": 11.4, "asymmetry": 0.0, "Vzz_axis": "along ⟨100⟩ (along its bonds to Ga and Sc)"}}}, "ground_state": {"method": "r²SCAN", "program": "dft", "energy_above_hull_meV_per_atom": 6, "magnetic_order": "none"}, "notes_on_the_results": {"notes": ["Among the atoms of F, Vzz lies along 3 different directions.", "By Löwdin's projections, F's p orbital along the axis of Vzz holds 1.78 electrons, and the two across it 1.93 each on average. These counts move charge from anions to cations, so they compare only between sites with like neighbours, and to about 0.03 electron. In our tests an imbalance of under 0.2 electron followed the gradient poorly.", "The remaining notes are on the crystal's structure and ground state.", "The crystal lies 6 meV per atom above another structure of this formula, one from our own calculations in space group R-3."]}, "run_times": {"this_property": ["r²SCAN single point with electric field gradients (8 atoms, 7×7×7 k-mesh): 5 s on 4 vCPUs (AMD EPYC).", "r²SCAN single point (8 atoms, 7×7×7 k-mesh): 5 s on 4 vCPUs (AMD EPYC).", "Together these used 40 vCPU-seconds."]}}